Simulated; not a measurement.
{"formula": "FeV2O4", "space_group": "Fd-3m", "property": "the elastic constants, and the bulk, shear and Young's moduli", "method": {"name": "small strains, starting from the crystal as relaxed in r²SCAN", "program": "VASP 6.6.1", "run_in": "r²SCAN", "as_run": ["VASP strained the relaxed crystal, in r²SCAN."], "in_general": "The cell is strained slightly along each independent direction, its atoms are relaxed, and the elastic constants are read from the stresses, in the ground state's own method and magnetic order. The moduli are Hill's means for a dense polycrystal at 0 K. They say how a perfect crystal gives at first, and nothing of when it yields or breaks. Our DFT code, VASP or ABINIT gives the forces and stresses, and our own scripts fit the constants to them. Outside our DFT code they also relax the atoms, and they correct VASP's stress for its cutoff."}, "notes": ["VASP strained the relaxed crystal, in r²SCAN."], "values": {"bulk_modulus_in_GPa": 201, "shear_modulus_in_GPa": 68, "Young's_modulus_in_GPa": 183}, "structure": {"origin_choice": 2, "cell": {"a": 8.377}, "sites": [["Fe", "8a", 0.125, 0.125, 0.125], ["V", "16d", 0.5, 0.5, 0.5], ["O", "32e", 0.2566, 0.2566, 0.2566]], "relaxed_in": "r²SCAN", "starting_structure": "a measured one from the Crystallography Open Database"}, "notes_on_the_results": {"notes": ["Elastic constants in GPa (atoms relaxed under strains of about 1%, averaged over magnetic domains): C₁₁ = 285, C₁₂ = 159, C₄₄ = 71.6.", "A polycrystal, by Hill's mean: bulk modulus 201 GPa, shear modulus 67.9 GPa, Young's modulus 183 GPa, Poisson's ratio 0.35."]}, "run_times": {"this_calculation": ["The learned potential PET-OMat, finite-difference Hessian to precondition DFT's relaxation, 5 runs (14 atoms): 12 to 14 s each on 4 vCPUs (Intel Xeon), summing to 66 s.", "VASP, r²SCAN relaxation in a fixed cell for the elastic constants, 5 runs (14 atoms, 10×10×10 k-mesh, spin-polarised): from 26 min (3 steps) to 3.3 h (6 steps) on 32 vCPUs, summing to 7.9 h.", "Together these used 254 vCPU-hours."]}}